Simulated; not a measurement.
{"formula": "CaPtTeO6", "space_group": "P-31c", "property": "elastic stiffness", "method": {"name": "r²SCAN, from the stresses under strains of about 1% with the atoms relaxed, at 0 K", "program": "dft", "known_error": "In our tests of r²SCAN on semiconductors and insulators without moments, the bulk modulus was typically 6% from the measured one (167 crystals), and the shear modulus 4%, mostly too high (57)."}, "notes": ["The constants are the independent ones, in Voigt's notation, with x along a and y in the plane of a and b.", "The first three moduli are a polycrystal's, as Hill's means of Reuss's and Voigt's bounds, and they give the sound speeds and the Debye temperature. The hydrostatic bulk modulus is a single crystal's, in the limit of zero pressure. The minimum conductivity is Cahill's estimate of what vibrations alone would carry in the same solid fully disordered, at high temperature, and isn't the crystal's.", "An elastically stable crystal can still have unstable vibrations.", "The values leave out spin–orbit coupling.", "The remaining notes are on the crystal's structure and ground state.", "In our tests on compounds of Rh, Ir, Pd, Pt or Au with oxygen or a halogen, the gap in r²SCAN was typically 30 to 50% narrower than HSE06's, which may itself be too wide."], "structure": {"cell": {"a": 5.205, "c": 10.028}, "sites": [["Ca", "2b", 0, 0, 0], ["Pt", "2c", "1/3", "2/3", 0.25], ["Te", "2d", "2/3", "1/3", 0.25], ["O", "12i", 0.0099, 0.3678, 0.6433]], "relaxed_in": "r²SCAN", "starting_structure": "a calculated one from the Alexandria database"}, "values": {"bulk_modulus_GPa": 115, "shear_modulus_GPa": 56.2, "young_modulus_GPa": 145, "poisson_ratio": 0.29, "elastically_stable": true, "elastic_constants_GPa": {"C11": 260, "C12": 125, "C13": 67.4, "C33": 115, "C44": 50.3, "C15": 8.6}, "density_g_per_cm3": 6.48, "hydrostatic_bulk_modulus_GPa": 102, "bulk_modulus_bounds_GPa": [102, 128], "shear_modulus_bounds_GPa": [53.8, 58.6], "universal_anisotropy_index": 0.7, "bulk_over_shear_modulus": 2.04, "young_moduli_along_x_y_z_GPa": [184, 184, 91.2], "linear_compressibilities_along_x_y_z_per_TPa": [1.36, 1.36, 7.11], "longitudinal_sound_speed_km_per_s": 5.41, "transverse_sound_speed_km_per_s": 2.95, "mean_sound_speed_km_per_s": 3.29, "debye_temperature_K": 415, "minimum_lattice_thermal_conductivity_W_per_m_K": 1.1}, "ground_state": {"method": "r²SCAN", "program": "dft", "energy_above_hull_meV_per_atom": 0, "magnetic_order": "none"}, "run_times": {"this_property": ["r²SCAN relaxation in a fixed cell for the elastic constants, 5 runs (18 atoms, 108 k-points): from 6 s (1 step) to 22 s (5 steps) on 16 vCPUs (Intel Xeon), summing to 74 s."]}}